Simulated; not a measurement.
{"formula": "K2NpBr2Cl4", "space_group": "C2/m", "property": "band gap", "method": {"name": "HSE06, without phonons or spin–orbit coupling", "program": "dft", "known_error": "We have no test on such magnets, and in our tests on four magnetic dioxides of actinides HSE06 missed the measured gap by 0.3 eV on average."}, "notes": ["The least direct gap is taken within one spin.", "Spin–orbit coupling, which is left out, splits a partly filled f shell, and may change this gap markedly.", "Coordinates of k are in the reciprocal axes of the conventional cell.", "The remaining notes are on the crystal's structure and ground state.", "A partly filled 5f shell has several states in r²SCAN, and a calculation can end in one that is up to 0.1 eV per atom above the lowest, with another gap and another ranking of the magnetic orders. An order of the 5f electrons can distort a crystal far more here than it really does: in our tests it strained a cubic one by 3.5%.", "The ground state's moments on neptunium are the spins alone, without the orbital moments that spin–orbit coupling brings. The real moments on neptunium, and their order, may be quite different, or they may vanish.", "r²SCAN puts the filled 5f levels of neptunium too high and the empty ones too low, so the real gap may be much wider than r²SCAN's, as it was by 1.5 to 2 eV in our tests of three dioxides.", "r²SCAN+rVV10 can choose the wrong magnetic order, or give one to a crystal that really has none."], "caution": "The crystal's structure or ground state is in some doubt; see the notes after the results.", "structure": {"cell": {"a": 12.799, "b": 7.18, "c": 7.429, "beta": 124.75}, "sites": [["K", "4i", 0.2419, 0, 0.7104], ["Np", "2a", 0, 0, 0], ["Br", "4i", 0.2553, 0, 0.1635], ["Cl", "8j", 0.0475, 0.2514, 0.2895]], "relaxed_in": "r²SCAN+rVV10", "starting_structure": "a calculated one from the Alexandria database"}, "values": {"band_gap_eV": 3.39, "gap_type": "indirect, but nearly direct", "valence_top_at": "zone-boundary point k = (0, 0, 0.5)", "conduction_bottom_at": "zone-boundary point k = (1, 0, −0.5)", "least_direct_gap_eV": 3.41, "least_direct_gap_at": "zone-boundary point k = (0, 0, 0.5)", "band_gap_with_spin_orbit_eV": null}, "ground_state": {"method": "r²SCAN+rVV10", "program": "dft", "energy_above_hull_meV_per_atom": 12, "band_gap_eV": 1.73, "band_gap_with_spin_orbit_eV": 1.61, "magnetic_order": "ferromagnetic", "kind_of_order_is_decided_in_this_method": false}, "notes_on_the_results": {"notes": ["Both edges belong to the majority spin.", "HSE06 with spin–orbit coupling isn't set up here for magnets. The change that the coupling makes in r²SCAN+rVV10 would leave a gap of 3.26 eV, but what it does to this partly filled shell there needn't hold in HSE06.", "The remaining notes are on the crystal's structure and ground state.", "The crystal's relaxation began in space group I4/mmm with 9 atoms in the primitive cell, and didn't keep that symmetry.", "The magnetic order is undecided, since the lowest states are too close to rank with confidence."]}, "run_times": {"this_property": ["HSE06 single point with band energies, 2 runs (9 atoms, 3×3×3 k-mesh, bands at 7 k-points, spin-polarised): 2.3 to 3.6 min each on 16 vCPUs (Intel Xeon).", "PBEsol+U single point, 3 runs (9 atoms, 2×2×2 k-mesh, spin-polarised): 8 to 38 s each on 4 vCPUs (Intel Xeon), summing to 71 s.", "PBEsol+U search for the lowest filling of the orbitals (9 atoms, 2×2×2 k-mesh, spin-polarised, light settings): 1.8 min on 4 vCPUs (Intel Xeon).", "Together these used 1.8 vCPU-hours."]}}